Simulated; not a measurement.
{"formula": "ScPSe4", "space_group": "C2/m", "property": "orbital make-up of the electronic states", "method": {"name": "r²SCAN+rVV10, with Löwdin's projections of the states", "program": "our DFT code", "known_error": "In our tests on 61 crystals, our DFT code and VASP agreed within 0.05 eV on a centre and 1 point on a share nine times in ten, but another choice of orbitals often changes a share by 10 to 60% of itself, and typically moves a centre by 0.1 eV, or by 0.3 for an early metal's d and 0.7 for a metal's p."}, "notes": ["Our DFT code projects the states on free atoms' orbitals, made orthogonal by Löwdin's method, and our own script averages over energy, so counts and shares are approximate.", "A shell's centre is the mean energy of the middle 80% of its filled states, over all its element's atoms, and its marks are the means around their 10% and 90% points. Its count includes its share of the bonds, so a formally empty shell has one too.", "Energies are from the valence-band top, and states are counted down to −17 eV. A shell may have gaps between its marks, so its centre is a mean and needn't be a level. Weight in a distant band can pull a mark far out, and the centre too.", "The shares of the highest filled and the lowest empty state are means over any states that are degenerate with them. Those within 0.3 eV can differ, since a flatter band nearby can outweigh that state.", "The rest of the states lies in shells that aren't named, such as most elements' outer s, or in no orbital, as between the atoms. Most metals' empty p shells aren't projected on, so their neighbours' counts and shares take in part of that weight.", "The d shell of Sc is wide enough to take in part of the neighbours' states, so its weight in the filled states can be too high.", "These states are calculated without spin–orbit coupling, which would split Se 4p."], "caution": "The crystal's structure or ground state is in some doubt; see the notes after the results.", "values": {"filled_shells": {"Sc 3d": {"electrons_per_atom": 1.6, "centre_eV": null, "lower_mark_eV": null, "upper_mark_eV": -0.6}, "P 3p": {"electrons_per_atom": 2.9, "centre_eV": null, "lower_mark_eV": null, "upper_mark_eV": -4.0}, "Se 4p": {"electrons_per_atom": 4.5, "centre_eV": -2.31, "lower_mark_eV": -5.5, "upper_mark_eV": -0.6}}, "shares_within_0.3_eV_of_the_valence_band_top_percent": {"Se 4p": 87, "Sc 3d": 9, "P 3p": 1, "the rest": 3}, "shares_within_0.3_eV_of_the_conduction_band_bottom_percent": {"Se 4p": 39, "Sc 3d": 34, "P 3p": 4, "the rest": 23}, "shares_of_the_highest_filled_state_percent": {"Se 4p": 87, "Sc 3d": 9, "P 3p": 1, "the rest": 2}, "shares_of_the_lowest_empty_state_percent": {"Se 4p": 38, "Sc 3d": 35, "P 3p": 4, "the rest": 23}}, "structure": {"cell": {"a": 11.754, "b": 7.956, "c": 6.62, "beta": 91.26}, "sites": [["Sc", "4g", 0, 0.2467, 0], ["P", "4i", 0.1996, 0, 0.8262], ["Se", "4i", 0.1424, 0, 0.1448], ["Se", "4i", 0.3922, 0, 0.785], ["Se", "8j", 0.1308, 0.2254, 0.6799]], "relaxed_in": "r²SCAN+rVV10", "starting_structure": "a calculated one from the Open Quantum Materials Database"}, "ground_state": {"method": "r²SCAN+rVV10", "program": "our DFT code", "energy_above_hull_meV_per_atom": 0, "magnetic_order": "none"}, "notes_on_the_results": {"notes": ["Part of Sc 3d lies far down, among the s bands, which pull its lower mark down to −8.7 eV, and can pull its centre too, which comes out at −2.22 eV, so neither is given as a value.", "Part of P 3p lies far down, among the s bands, which pull its lower mark down to −13.0 eV, and can pull its centre too, which comes out at −6.60 eV, so neither is given as a value.", "The remaining notes are on the crystal's structure and ground state.", "At its size, the gap in r²SCAN+rVV10 is typically 20 to 40% too narrow, by our tests, and can be under half the real one."]}, "run_times": {"this_property": ["Our DFT code, r²SCAN+rVV10 single point with density of states (12 atoms, 4×4×4 k-mesh, 9×9×9 k-mesh for the density of states): 39 s on 16 vCPUs (AMD EPYC)."]}}